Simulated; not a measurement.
{"material": "amorphous Ta₁O₁.₈₂N₀.₄₅ on InP", "family": "amorphous insulators on silicon, germanium and other cubic channels", "design": {"channel": "InP", "host": "Ta", "guest": null, "share": 0.3, "nitrogen": 0.2}, "what": "one periodic stack of amorphous Ta₁O₁.₈₂N₀.₄₅ and InP(001), with two interfaces", "formula": "In48Ta42N22O84P40", "method": "A stack is periodic, with two abrupt interfaces on InP(001), and has no native oxide, interlayer, hydrogen or fixed charge. Both of the channel's faces end in In. The insulator has just enough extra anions to take the electrons of the faces' cut bonds. The insulator was melted and quenched between the faces by the learned potential PET-MAD, with every mass set to 25 u, under restraints that keep the channel whole, its back bonds free of anions, the anions apart and the film unpolarised. Then r²SCAN relaxed it for up to about eight steps at one k-point, with the channel's inner planes held, and lined up the two sides by the potentials at their atoms. The insulator's edges are medians over 6 cells of the glass alone, which PET-MAD quenched and r²SCAN relaxed. They are from PBE0 with 1/ε∞ of exact exchange, in one snapshot of PET-MAD's zero-point and 300 K vibrations. The channel's edges are HSE06's at r²SCAN's lattice, with the valence edge raised as spin–orbit coupling raises r²SCAN's. The code is our DFT code, but for the channel's lattice and spin–orbit shift and the glass's ε∞, which are VASP's.", "check_against_measurements": {"summary": "This method failed its check, against internal photoemission from one group on 12 channels and photoemission from seven groups on silicon. Between channels, a change in the insulator's conduction edge over the channel's valence edge was 0.68 eV off (root mean square), where 0.5 was allowed and predicting no change gives 0.70. A change of insulator was 0.69 eV off for electrons, against 0.64, and 0.87 for holes, against 0.92. Without silica, both were about twice as far off as predicting no change. Against internal photoemission, the conduction edges of insulators other than silica lay 0.5 eV too low on silicon, on average, and 0.5 eV too high on germanium. Barriers for holes were 0.7 eV too high on average, and Al₂O₃'s and HfO₂'s on silicon 0.9 to 2.3 eV too high. Nine of the alloy channels weren't compared, SiGe among them. The channel's gap, which the barrier for electrons subtracts, is unchecked, as are the density, the permittivity and the bonds.", "properties": {}}, "caveats": ["The potential feels no long-range field, and it sets where the ions near the interface end up, and so the interface's dipole. Melting eight pairs again in r²SCAN moved their mean barriers by up to 0.7 eV, and the standard errors leave that out.", "A stack has a gap if r²SCAN gives it over 0.3 eV at its one k-point. The others are averaged in, and the mean is unsound if they are the majority.", "By our own rule, a cell is partly crystallised if its cations' strongest Bragg peak is over half a perfect crystal's. Glassy ones have 0.15 to 0.4 of it, and some lie between.", "The hybrid's gaps of these glasses can miss those of real films by about 2 eV either way. Silica's is 9.9 eV against a measured 8.9 (Afanas'ev and Stesmans, 2000)."], "this_stack": {"electron_barrier_ev": 1.221, "hole_barrier_ev": 1.625, "r2scan_gap_at_one_k_point_ev": 1.87}, "mean_of_all_stacks": {"electron_barrier_ev": 1.53, "hole_barrier_ev": 1.316, "percent_with_a_gap": 100.0}, "partly_crystallised": false, "strongest_bragg_peak_of_the_cations": 0.259, "mean_atom_of_the_channel_faces": {"bonds_to_insulator_anions": 2.438, "bonds_to_insulator_cations": 0.125, "bonds_along_the_face": 0.0, "share_with_under_four_bonds": 0.0}, "largest_force_left_ev_angstrom": 0.17, "quench_ps": 13.8, "structure_from_learned_potential": {"lattice_angstrom": [[11.81, 0.0, 0.0], [0.0, 11.81, 0.0], [0.0, 0.0, 31.488]], "sites_fractional": [["In", 0.0164, 0.9882, 0.475], ["In", 0.2249, 0.2294, 0.4746], ["In", 0.993, 0.4943, 0.4722], ["In", 0.2646, 0.7682, 0.4804], ["In", 0.5093, 0.0142, 0.4633], ["In", 0.7755, 0.254, 0.4583], ["In", 0.5329, 0.5379, 0.4663], ["In", 0.7738, 0.7643, 0.4629], ["P", 0.1304, 0.3767, 0.4263], ["P", 0.3712, 0.1342, 0.424], ["P", 0.1357, 0.8689, 0.4236], ["P", 0.3757, 0.6353, 0.426], ["P", 0.6298, 0.3816, 0.423], ["P", 0.9038, 0.1199, 0.4197], ["P", 0.6327, 0.8802, 0.4192], ["P", 0.8842, 0.6226, 0.4197], ["In", 0.0098, 0.2581, 0.3743], ["In", 0.2521, 0.001, 0.3759], ["In", 0.007, 0.7527, 0.3747], ["In", 0.2557, 0.5042, 0.3778], ["In", 0.5021, 0.2549, 0.3761], ["In", 0.7598, 0.0078, 0.3751], ["In", 0.5013, 0.7537, 0.3757], ["In", 0.7524, 0.5036, 0.3741], ["P", 0.125, 0.125, 0.3282], ["P", 0.375, 0.375, 0.3282], ["P", 0.125, 0.625, 0.3282], ["P", 0.375, 0.875, 0.3282], ["P", 0.625, 0.125, 0.3282], ["P", 0.875, 0.375, 0.3282], ["P", 0.625, 0.625, 0.3282], ["P", 0.875, 0.875, 0.3282], ["In", 0.0, 0.0, 0.2813], ["In", 0.25, 0.25, 0.2813], ["In", 0.0, 0.5, 0.2813], ["In", 0.25, 0.75, 0.2813], ["In", 0.5, 0.0, 0.2813], ["In", 0.75, 0.25, 0.2813], ["In", 0.5, 0.5, 0.2813], ["In", 0.75, 0.75, 0.2813], ["P", 0.125, 0.375, 0.2344], ["P", 0.375, 0.125, 0.2344], ["P", 0.125, 0.875, 0.2344], ["P", 0.375, 0.625, 0.2344], ["P", 0.625, 0.375, 0.2344], ["P", 0.875, 0.125, 0.2344], ["P", 0.625, 0.875, 0.2344], ["P", 0.875, 0.625, 0.2344], ["In", 0.0, 0.25, 0.1875], ["In", 0.25, 0.0, 0.1875], ["In", 0.0, 0.75, 0.1875], ["In", 0.25, 0.5, 0.1875], ["In", 0.5, 0.25, 0.1875], ["In", 0.75, 0.0, 0.1875], ["In", 0.5, 0.75, 0.1875], ["In", 0.75, 0.5, 0.1875], ["P", 0.125, 0.125, 0.1406], ["P", 0.375, 0.375, 0.1406], ["P", 0.125, 0.625, 0.1406], ["P", 0.375, 0.875, 0.1406], ["P", 0.625, 0.125, 0.1406], ["P", 0.875, 0.375, 0.1406], ["P", 0.625, 0.625, 0.1406], ["P", 0.875, 0.875, 0.1406], ["In", 0.0016, 0.003, 0.0907], ["In", 0.2425, 0.2545, 0.0942], ["In", 0.9999, 0.5044, 0.0932], ["In", 0.2525, 0.7421, 0.0941], ["In", 0.5013, 0.0005, 0.095], ["In", 0.7471, 0.2522, 0.094], ["In", 0.4961, 0.5005, 0.0931], ["In", 0.7508, 0.7537, 0.0939], ["P", 0.12, 0.3786, 0.0446], ["P", 0.3711, 0.125, 0.0517], ["P", 0.1376, 0.8718, 0.0492], ["P", 0.3586, 0.607, 0.0439], ["P", 0.6245, 0.3783, 0.0463], ["P", 0.8696, 0.1352, 0.0447], ["P", 0.6269, 0.8804, 0.0476], ["P", 0.8803, 0.6354, 0.0462], ["In", 0.9641, 0.2923, 0.9987], ["In", 0.267, 0.9956, 0.0013], ["In", 0.0015, 0.7698, 0.0008], ["In", 0.2557, 0.4653, 0.9882], ["In", 0.4974, 0.2411, 0.0059], ["In", 0.7474, 0.0028, 0.998], ["In", 0.4934, 0.7424, 0.01], ["In", 0.7334, 0.5275, 0.0043], ["N", 0.5194, 0.4501, 0.6997], ["Ta", 0.7185, 0.423, 0.6183], ["Ta", 0.9359, 0.2653, 0.6524], ["O", 0.3534, 0.5087, 0.9283], ["Ta", 0.9154, 0.2735, 0.5507], ["Ta", 0.3907, 0.3458, 0.9081], ["Ta", 0.2074, 0.5241, 0.8046], ["N", 0.1136, 0.389, 0.7943], ["N", 0.5682, 0.3535, 0.7859], ["N", 0.851, 0.7254, 0.5272], ["N", 0.0778, 0.9644, 0.9062], ["N", 0.6235, 0.6521, 0.9797], ["Ta", 0.1903, 0.0006, 0.5605], ["O", 0.8316, 0.1254, 0.6784], ["O", 0.8831, 0.3614, 0.4961], ["O", 0.376, 0.5354, 0.6157], ["Ta", 0.4157, 0.375, 0.6522], ["Ta", 0.5551, 0.6017, 0.7135], ["Ta", 0.6093, 0.6712, 0.9199], ["O", 0.0081, 0.3366, 0.607], ["O", 0.907, 0.9099, 0.9781], ["Ta", 0.5947, 0.4937, 0.8228], ["Ta", 0.1707, 0.2106, 0.8039], ["Ta", 0.6943, 0.256, 0.8048], ["O", 0.5516, 0.4048, 0.6138], ["O", 0.4003, 0.8707, 0.98], ["Ta", 0.5011, 0.5578, 0.5754], ["Ta", 0.4564, 0.7528, 0.7816], ["Ta", 0.077, 0.2997, 0.903], ["O", 0.3764, 0.334, 0.9707], ["O", 0.4448, 0.1747, 0.7381], ["N", 0.5604, 0.9875, 0.8986], ["O", 0.4388, 0.4407, 0.8599], ["O", 0.0835, 0.171, 0.7563], ["O", 0.6576, 0.8585, 0.5304], ["O", 0.4194, 0.8597, 0.4949], ["Ta", 0.4207, 0.0923, 0.6898], ["O", 0.5452, 0.6075, 0.8635], ["O", 0.8501, 0.1438, 0.5253], ["O", 0.6071, 0.1305, 0.9743], ["O", 0.2526, 0.2853, 0.8925], ["N", 0.116, 0.4357, 0.9398], ["Ta", 0.8143, 0.662, 0.7734], ["O", 0.2569, 0.0748, 0.695], ["O", 0.6638, 0.165, 0.8506], ["O", 0.4645, 0.4923, 0.5253], ["O", 0.2223, 0.065, 0.8227], ["N", 0.7923, 0.3552, 0.5742], ["N", 0.0939, 0.882, 0.5274], ["Ta", 0.9667, 0.3838, 0.7643], ["O", 0.7954, 0.5513, 0.6438], ["O", 0.2646, 0.7296, 0.6363], ["O", 0.181, 0.4783, 0.5734], ["Ta", 0.8622, 0.9909, 0.6264], ["Ta", 0.7019, 0.7062, 0.5508], ["Ta", 0.0772, 0.5747, 0.9117], ["O", 0.9194, 0.5308, 0.7681], ["O", 0.7506, 0.7482, 0.6063], ["O", 0.3383, 0.0453, 0.9417], ["O", 0.7823, 0.3275, 0.6599], ["O", 0.509, 0.2433, 0.9089], ["O", 0.5401, 0.8067, 0.7334], ["O", 0.5953, 0.7074, 0.6616], ["O", 0.6668, 0.5517, 0.5757], ["Ta", 0.7407, 0.0452, 0.7137], ["Ta", 0.4152, 0.9221, 0.9205], ["Ta", 0.3794, 0.6132, 0.88], ["O", 0.0932, 0.6871, 0.9527], ["Ta", 0.4177, 0.3414, 0.7549], ["N", 0.7464, 0.9057, 0.6731], ["O", 0.526, 0.8413, 0.8232], ["N", 0.5151, 0.7149, 0.5641], ["O", 0.9249, 0.5652, 0.8996], ["Ta", 0.1917, 0.3104, 0.5725], ["O", 0.7379, 0.2813, 0.9192], ["O", 0.1611, 0.9268, 0.6133], ["O", 0.1542, 0.8069, 0.8223], ["O", 0.064, 0.6339, 0.5056], ["O", 0.9448, 0.3649, 0.878], ["O", 0.0049, 0.9656, 0.827], ["N", 0.0031, 0.2049, 0.941], ["O", 0.7331, 0.5727, 0.8125], ["O", 0.851, 0.2955, 0.7888], ["O", 0.0771, 0.2102, 0.8509], ["O", 0.6893, 0.1455, 0.7588], ["O", 0.1485, 0.792, 0.6986], ["O", 0.6557, 0.6424, 0.4932], ["O", 0.2802, 0.6903, 0.5418], ["O", 0.3193, 0.2634, 0.7942], ["Ta", 0.991, 0.0319, 0.9479], ["O", 0.8539, 0.9928, 0.7519], ["Ta", 0.3163, 0.7853, 0.6908], ["O", 0.1731, 0.1469, 0.5846], ["O", 0.5457, 0.906, 0.6109], ["O", 0.9376, 0.7365, 0.6716], ["Ta", 0.6503, 0.8911, 0.8599], ["O", 0.7505, 0.0151, 0.5843], ["O", 0.4007, 0.6535, 0.7], ["O", 0.3104, 0.802, 0.7549], ["N", 0.9522, 0.7696, 0.7735], ["O", 0.4512, 0.209, 0.6514], ["O", 0.3415, 0.9581, 0.5628], ["N", 0.5349, 0.6034, 0.7752], ["Ta", 0.5737, 0.8703, 0.667], ["O", 0.0986, 0.0494, 0.9893], ["Ta", 0.7872, 0.7017, 0.6632], ["Ta", 0.6552, 0.1416, 0.9154], ["O", 0.355, 0.6684, 0.8225], ["Ta", 0.1038, 0.0619, 0.7079], ["O", 0.7524, 0.7942, 0.8045], ["O", 0.8368, 0.9381, 0.4908], ["O", 0.296, 0.2924, 0.5304], ["O", 0.068, 0.3033, 0.5303], ["O", 0.6695, 0.1182, 0.479], ["Ta", 0.8794, 0.9095, 0.801], ["N", 0.7332, 0.6506, 0.7218], ["O", 0.5519, 0.0249, 0.5314], ["O", 0.1105, 0.9496, 0.7521], ["Ta", 0.8122, 0.4211, 0.9073], ["O", 0.149, 0.6269, 0.7663], ["O", 0.5801, 0.0348, 0.6945], ["O", 0.6983, 0.5304, 0.9133], ["N", 0.9449, 0.8758, 0.6003], ["O", 0.965, 0.357, 0.7067], ["O", 0.3422, 0.471, 0.7786], ["O", 0.7774, 0.9774, 0.8423], ["N", 0.7021, 0.7888, 0.8998], ["Ta", 0.1132, 0.7905, 0.7644], ["Ta", 0.161, 0.9434, 0.855], ["O", 0.1587, 0.0818, 0.5024], ["O", 0.7076, 0.3877, 0.8479], ["O", 0.3053, 0.8958, 0.8776], ["O", 0.3304, 0.3473, 0.7033], ["O", 0.2832, 0.3343, 0.6225], ["O", 0.0057, 0.9704, 0.6729], ["N", 0.406, 0.9152, 0.6773], ["O", 0.9192, 0.1445, 0.6069], ["N", 0.4439, 0.7322, 0.9144], ["O", 0.79, 0.0617, 0.9342], ["O", 0.0616, 0.1877, 0.6742], ["Ta", 0.008, 0.7463, 0.5434], ["Ta", 0.4869, 0.8795, 0.551], ["N", 0.0753, 0.6876, 0.597], ["Ta", 0.064, 0.8142, 0.6389], ["O", 0.8527, 0.4212, 0.9675], ["Ta", 0.2296, 0.6217, 0.5899], ["Ta", 0.7288, 0.0209, 0.5232], ["N", 0.1948, 0.5707, 0.8647]]}, "structure_after_r2scan": {"lattice_angstrom": [[11.81, 0.0, 0.0], [0.0, 11.81, 0.0], [0.0, 0.0, 31.488]], "sites_fractional": [["In", 0.0115, 0.9867, 0.4746], ["In", 0.2167, 0.2304, 0.4775], ["In", 0.9773, 0.4953, 0.4749], ["In", 0.2683, 0.7541, 0.4747], ["In", 0.4975, 0.0089, 0.4604], ["In", 0.7684, 0.2499, 0.4635], ["In", 0.533, 0.5304, 0.4621], ["In", 0.766, 0.7645, 0.4628], ["P", 0.1201, 0.3776, 0.4292], ["P", 0.3618, 0.1371, 0.424], ["P", 0.1331, 0.8653, 0.4242], ["P", 0.3754, 0.6258, 0.4222], ["P", 0.6321, 0.3748, 0.4219], ["P", 0.9, 0.1213, 0.4221], ["P", 0.6267, 0.8776, 0.4179], ["P", 0.8788, 0.6226, 0.4198], ["In", 0.0075, 0.2562, 0.3754], ["In", 0.2489, 0.999, 0.3763], ["In", 0.005, 0.7501, 0.375], ["In", 0.2478, 0.497, 0.3774], ["In", 0.4991, 0.2508, 0.3761], ["In", 0.7577, 0.0066, 0.3761], ["In", 0.4993, 0.7507, 0.3743], ["In", 0.7513, 0.5013, 0.3738], ["P", 0.125, 0.125, 0.3282], ["P", 0.375, 0.375, 0.3282], ["P", 0.125, 0.625, 0.3282], ["P", 0.375, 0.875, 0.3282], ["P", 0.625, 0.125, 0.3282], ["P", 0.875, 0.375, 0.3282], ["P", 0.625, 0.625, 0.3282], ["P", 0.875, 0.875, 0.3282], ["In", 0.0, 0.0, 0.2813], ["In", 0.25, 0.25, 0.2813], ["In", 0.0, 0.5, 0.2813], ["In", 0.25, 0.75, 0.2813], ["In", 0.5, 0.0, 0.2813], ["In", 0.75, 0.25, 0.2813], ["In", 0.5, 0.5, 0.2813], ["In", 0.75, 0.75, 0.2813], ["P", 0.125, 0.375, 0.2344], ["P", 0.375, 0.125, 0.2344], ["P", 0.125, 0.875, 0.2344], ["P", 0.375, 0.625, 0.2344], ["P", 0.625, 0.375, 0.2344], ["P", 0.875, 0.125, 0.2344], ["P", 0.625, 0.875, 0.2344], ["P", 0.875, 0.625, 0.2344], ["In", 0.0, 0.25, 0.1875], ["In", 0.25, 0.0, 0.1875], ["In", 0.0, 0.75, 0.1875], ["In", 0.25, 0.5, 0.1875], ["In", 0.5, 0.25, 0.1875], ["In", 0.75, 0.0, 0.1875], ["In", 0.5, 0.75, 0.1875], ["In", 0.75, 0.5, 0.1875], ["P", 0.125, 0.125, 0.1406], ["P", 0.375, 0.375, 0.1406], ["P", 0.125, 0.625, 0.1406], ["P", 0.375, 0.875, 0.1406], ["P", 0.625, 0.125, 0.1406], ["P", 0.875, 0.375, 0.1406], ["P", 0.625, 0.625, 0.1406], ["P", 0.875, 0.875, 0.1406], ["In", 0.0004, 0.0032, 0.0907], ["In", 0.2413, 0.2543, 0.0936], ["In", 0.9969, 0.506, 0.0932], ["In", 0.2514, 0.7434, 0.094], ["In", 0.4998, 0.0015, 0.0948], ["In", 0.7446, 0.254, 0.0937], ["In", 0.494, 0.5017, 0.0929], ["In", 0.7488, 0.7548, 0.0935], ["P", 0.1104, 0.375, 0.0444], ["P", 0.3675, 0.1222, 0.0505], ["P", 0.1352, 0.872, 0.0482], ["P", 0.355, 0.6071, 0.044], ["P", 0.6209, 0.3804, 0.0452], ["P", 0.863, 0.1317, 0.0443], ["P", 0.6227, 0.88, 0.0465], ["P", 0.8738, 0.6335, 0.0448], ["In", 0.9489, 0.2929, 0.9983], ["In", 0.2685, 0.9895, 0.9991], ["In", 0.9956, 0.77, 0.001], ["In", 0.2407, 0.4682, 0.9893], ["In", 0.4912, 0.2439, 0.0057], ["In", 0.7381, 0.0044, 0.9959], ["In", 0.4902, 0.7413, 0.009], ["In", 0.7238, 0.5317, 0.0009], ["N", 0.5531, 0.4751, 0.6748], ["Ta", 0.6908, 0.4335, 0.6315], ["Ta", 0.8971, 0.2825, 0.6506], ["O", 0.3287, 0.5059, 0.9303], ["Ta", 0.8998, 0.2743, 0.5552], ["Ta", 0.3634, 0.3357, 0.9106], ["Ta", 0.1906, 0.5259, 0.8017], ["N", 0.0946, 0.3901, 0.7906], ["N", 0.5518, 0.3532, 0.7848], ["N", 0.8414, 0.7202, 0.5261], ["N", 0.0649, 0.9642, 0.9027], ["N", 0.6146, 0.654, 0.9741], ["Ta", 0.1827, 0.9964, 0.5596], ["O", 0.7964, 0.1363, 0.6687], ["O", 0.863, 0.3738, 0.5051], ["O", 0.3688, 0.5206, 0.6092], ["Ta", 0.4141, 0.3713, 0.6451], ["Ta", 0.5493, 0.6116, 0.7052], ["Ta", 0.5903, 0.6614, 0.9142], ["O", 0.0086, 0.329, 0.6076], ["O", 0.9006, 0.9103, 0.9773], ["Ta", 0.5958, 0.5054, 0.8155], ["Ta", 0.144, 0.2111, 0.8029], ["Ta", 0.6832, 0.2582, 0.8022], ["O", 0.5386, 0.3809, 0.6034], ["O", 0.3952, 0.8611, 0.9756], ["Ta", 0.4937, 0.5402, 0.5695], ["Ta", 0.4351, 0.7408, 0.7768], ["Ta", 0.0586, 0.2955, 0.9045], ["O", 0.3625, 0.3339, 0.9732], ["O", 0.4096, 0.1654, 0.7393], ["N", 0.5437, 0.9801, 0.8926], ["O", 0.3757, 0.4304, 0.8609], ["O", 0.0631, 0.1708, 0.7536], ["O", 0.6458, 0.849, 0.529], ["O", 0.4145, 0.8515, 0.4904], ["Ta", 0.3945, 0.0922, 0.6878], ["O", 0.5213, 0.5749, 0.8609], ["O", 0.8113, 0.1604, 0.5263], ["O", 0.5915, 0.1303, 0.9715], ["O", 0.2266, 0.2647, 0.9], ["N", 0.0944, 0.4331, 0.9402], ["Ta", 0.8019, 0.6733, 0.769], ["O", 0.2305, 0.0912, 0.6878], ["O", 0.6468, 0.1664, 0.8466], ["O", 0.4584, 0.4791, 0.5186], ["O", 0.2008, 0.065, 0.8201], ["N", 0.8005, 0.3449, 0.5981], ["N", 0.0729, 0.8871, 0.5287], ["Ta", 0.9513, 0.3907, 0.7575], ["O", 0.7753, 0.5644, 0.6455], ["O", 0.282, 0.7154, 0.6321], ["O", 0.1641, 0.4754, 0.5744], ["Ta", 0.8471, 0.9986, 0.6223], ["Ta", 0.6925, 0.6957, 0.5489], ["Ta", 0.0563, 0.5718, 0.9116], ["O", 0.8985, 0.5358, 0.7625], ["O", 0.7337, 0.7497, 0.6033], ["O", 0.3289, 0.0331, 0.9378], ["O", 0.7557, 0.3462, 0.6757], ["O", 0.4878, 0.2404, 0.9075], ["O", 0.5169, 0.8053, 0.7298], ["O", 0.5759, 0.7207, 0.6574], ["O", 0.6589, 0.5407, 0.5752], ["Ta", 0.7193, 0.0551, 0.7092], ["Ta", 0.4018, 0.9096, 0.9153], ["Ta", 0.3484, 0.5941, 0.8773], ["O", 0.0811, 0.6833, 0.9521], ["Ta", 0.3998, 0.3264, 0.7616], ["N", 0.7278, 0.9103, 0.6709], ["O", 0.5044, 0.8275, 0.8186], ["N", 0.5037, 0.7012, 0.56], ["O", 0.9033, 0.5654, 0.9017], ["Ta", 0.1706, 0.3058, 0.5776], ["O", 0.7203, 0.2743, 0.9138], ["O", 0.1523, 0.9215, 0.6137], ["O", 0.1368, 0.8057, 0.8177], ["O", 0.0535, 0.6349, 0.5058], ["O", 0.9322, 0.3676, 0.8772], ["O", 0.9896, 0.9666, 0.8224], ["N", 0.9802, 0.1998, 0.9413], ["O", 0.7305, 0.5889, 0.8133], ["O", 0.8383, 0.2972, 0.7802], ["O", 0.0548, 0.2124, 0.8501], ["O", 0.6699, 0.1515, 0.7546], ["O", 0.1399, 0.785, 0.6927], ["O", 0.6513, 0.6355, 0.4904], ["O", 0.2678, 0.6821, 0.537], ["O", 0.2967, 0.2583, 0.8005], ["Ta", 0.9868, 0.0289, 0.9475], ["O", 0.839, 0.007, 0.7464], ["Ta", 0.3034, 0.7784, 0.6866], ["O", 0.1731, 0.1394, 0.5863], ["O", 0.5267, 0.9065, 0.6076], ["O", 0.925, 0.7379, 0.6721], ["Ta", 0.6333, 0.8841, 0.8529], ["O", 0.7307, 0.0151, 0.5825], ["O", 0.3867, 0.6447, 0.7031], ["O", 0.2904, 0.7967, 0.752], ["N", 0.9362, 0.7768, 0.7699], ["O", 0.44, 0.2035, 0.6495], ["O", 0.3291, 0.9406, 0.5595], ["N", 0.5273, 0.5954, 0.7696], ["Ta", 0.552, 0.8801, 0.6641], ["O", 0.101, 0.0445, 0.9852], ["Ta", 0.7738, 0.7209, 0.661], ["Ta", 0.6342, 0.1352, 0.9122], ["O", 0.3347, 0.6479, 0.817], ["Ta", 0.0799, 0.0698, 0.7038], ["O", 0.7319, 0.8063, 0.7966], ["O", 0.8236, 0.9406, 0.4909], ["O", 0.2739, 0.298, 0.5338], ["O", 0.0505, 0.2801, 0.5326], ["O", 0.654, 0.1121, 0.4748], ["Ta", 0.8617, 0.9201, 0.7958], ["N", 0.7165, 0.6676, 0.7182], ["O", 0.5376, 0.0148, 0.5277], ["O", 0.0964, 0.9473, 0.7448], ["Ta", 0.7952, 0.4142, 0.9054], ["O", 0.1297, 0.625, 0.7627], ["O", 0.5583, 0.0381, 0.6938], ["O", 0.6765, 0.5179, 0.9114], ["N", 0.9246, 0.8746, 0.5975], ["O", 0.9614, 0.3741, 0.699], ["O", 0.3198, 0.4611, 0.775], ["O", 0.7612, 0.9771, 0.8391], ["N", 0.683, 0.7733, 0.8894], ["Ta", 0.1006, 0.7915, 0.7601], ["Ta", 0.1452, 0.9416, 0.8515], ["O", 0.1595, 0.0757, 0.5024], ["O", 0.706, 0.3899, 0.841], ["O", 0.289, 0.8897, 0.8727], ["O", 0.3744, 0.3657, 0.7039], ["O", 0.2681, 0.3314, 0.6268], ["O", 0.9822, 0.97, 0.6697], ["N", 0.3834, 0.9194, 0.6755], ["O", 0.9106, 0.139, 0.6009], ["N", 0.4287, 0.7196, 0.9074], ["O", 0.7646, 0.0532, 0.9311], ["O", 0.0142, 0.1842, 0.6727], ["Ta", 0.9971, 0.7474, 0.543], ["Ta", 0.4768, 0.8652, 0.5477], ["N", 0.0713, 0.6933, 0.5967], ["Ta", 0.0406, 0.8223, 0.6363], ["O", 0.8334, 0.4135, 0.966], ["Ta", 0.22, 0.6186, 0.5864], ["Ta", 0.7101, 0.0187, 0.5213], ["N", 0.1719, 0.5713, 0.8632]]}, "definitions": "The barrier for holes is the channel's valence edge less the insulator's, and that for electrons is the insulator's conduction edge less the channel's. By our own rule, the glass's valence edge passes over one filled level for every 20 anions, which in oxides usually puts it 0.2 to 0.7 eV under the highest, and with nitrogen can put it further. Its conduction edge passes over up to as many empty levels that are spread over fewer than ten atoms.", "run_times": ["r²SCAN and HSE06 on the channel's crystal in our DFT code (8 atoms): 28 s on 16 vCPUs (AMD EPYC).", "melt, quench and vibrations of the glass with PET-MAD, 6 runs (98 atoms): 875 to 1,927 s each on 4 vCPUs (AMD EPYC, Intel Xeon).", "r²SCAN relaxation of the glass in our DFT code, 6 runs (98 atoms): 231 to 606 s each on 16 vCPUs (AMD EPYC, Intel Xeon).", "levels of the glass in our DFT code, once with HSE06 and twice with dielectric-dependent PBE0, 6 runs (98 atoms): 158 to 317 s each on 16 vCPUs (AMD EPYC).", "melt and quench of the insulator on the channel with PET-MAD, 10 runs (236 atoms): 604 to 1,656 s each on 16 vCPUs (AMD EPYC, Intel Xeon).", "r²SCAN relaxation of the stack in our DFT code, 10 runs (236 atoms): 250 to 514 s each on 16 vCPUs (AMD EPYC, Intel Xeon)."]}